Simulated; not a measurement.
{"formula": "NaGaCr2O8", "space_group": "C2/m", "property": "lattice thermal conductivity", "of": {"temperature_K": 300}, "method": {"name": "the phonons' Boltzmann equation with three-phonon, four-phonon and isotope scattering, and wave-like tunnelling between branches, on forces from r²SCAN", "program": "The DFT code, phono3py 4.13 and FourPhonon 1.3, with our own scripts for the force constants", "known_error": "In our test of r²SCAN near 300 K on 7 crystals with such strongly damped phonons, it was typically a factor of 1.4 from the measured value, and mostly too low."}, "notes": ["The crystal is taken as perfectly ordered, and any mixing of its elements on one kind of site, as in a solid solution, would usually lower the conductivity, and greatly if their masses differ widely.", "The conductivity is a mean over directions, for the perfect lattice as it is at 0 K, whether or not that survives to this temperature.", "The force constants were fitted to the forces in 118 randomly displaced supercells, with Born charges found by perturbation theory with r²SCAN.", "The strongest bonds set the cubic forces' share, which says little of a loosely held atom.", "The carriers' medians are weighted by the heat that each mode carries, and that of the free path needn't be the product of the other two. These medians follow whichever modes still carry the heat, so more scattering can raise them.", "The carriers' speed along a direction is only its part that way, and the figures that name no direction are of the mean.", "Branches are counted from the lowest at each wavevector.", "The phonons' mesh has 630 wavevectors, and a listed mode's share of the heat is that of all its equivalent wavevectors together. The modes nearest Γ also stand for the longer waves that the mesh misses, so their shares, and those of the lowest frequencies, depend on the mesh. The four-phonon rates are sampled at random, so the lifetime and share of a mode that is scattered mostly that way can be far off.", "Tunnelling between branches is in the conductivity, and is left out of the shares of the heat and of the medians.", "An element's sites are numbered in the order in which the structure lists them.", "Wavevectors q are in the reciprocal axes of the conventional cell.", "The remaining notes are on the crystal's structure and ground state.", "The gap in r²SCAN is typically 20 to 30% too narrow, by our tests."], "caution": "Some of these results are doubtful; see the notes after them.", "structure": {"cell": {"a": 8.435, "b": 5.461, "c": 6.819, "beta": 90.57}, "sites": [["Na", "2a", 0, 0, 0], ["Ga", "2c", 0, 0, 0.5], ["Cr", "4i", 0.3624, 0, 0.7254], ["O", "4i", 0.2295, 0, 0.5501], ["O", "4i", 0.281, 0, 0.934], ["O", "8j", 0.026, 0.2474, 0.294]], "relaxed_in": "r²SCAN", "starting_structure": "a calculated one from the Materials Cloud three-dimensional crystals database, as copied in the data set Massive Atomic Diversity"}, "values": {"conductivity_W_per_m_K": 2.5, "conductivity_by_axis_W_per_m_K": {"a": 1.9, "b": 4.1, "c": 1.4}, "principal_conductivities_W_per_m_K": [1.3, 1.9, 4.1], "isotopically_pure_conductivity_W_per_m_K": 2.5, "conductivity_in_100_nm_grains_W_per_m_K": 2.1, "conductivity_by_axis_within_one_100_nm_grain_W_per_m_K": {"a": 1.6, "b": 3.5, "c": 1.3}, "frequency_below_which_heat_is_carried_in_100_nm_grains_cm-1": {"50%": 74, "90%": 267}, "percent_of_heat_by_the_lowest_three_branches_in_100_nm_grains": 65, "lattice_thermal_diffusivity_mm2_per_s": 1.1, "isochoric_heat_capacity_MJ_per_m3_K": 2.29, "heat_carriers": {"median_free_path_nm": 8.5, "median_speed_km_per_s": 2.6, "median_lifetime_ps": 3.0, "percent_of_heat_capacity_that_carries_half_the_heat": 1.6}, "heat_carriers_along_the_best_direction": {"median_speed_km_per_s": 2.8, "median_lifetime_ps": 3.3, "percent_of_heat_capacity_that_carries_half_the_heat": 0.85}, "heat_carriers_along_the_worst_direction": {"median_speed_km_per_s": 1.4, "median_lifetime_ps": 2.8, "percent_of_heat_capacity_that_carries_half_the_heat": 0.91}, "frequency_below_which_heat_is_carried_cm-1": {"50%": 66, "90%": 238}, "percent_of_heat_by_frequency_cm-1": {"0 to 50": 32, "50 to 100": 37, "100 to 150": 11, "150 to 200": 7, "200 to 250": 3, "250 to 300": 2, "300 to 350": 1, "350 to 400": 2, "over 400": 4}, "percent_of_heat_by_branch": {"1": 17, "2": 24, "3": 29, "4": 4, "5": 3, "6": 2, "7 to 36": 21}, "modes_that_carry_the_most_heat": [{"branch": 3, "at": "q = (0, 1/9, 0)", "equivalent_wavevectors": 2, "frequency_cm-1": 48, "speed_km_per_s": 6.8, "lifetime_ps": 15, "percent_of_heat": 4.6}, {"branch": 3, "at": "q = (1/5, 1/9, 0)", "equivalent_wavevectors": 4, "frequency_cm-1": 60, "speed_km_per_s": 6.1, "lifetime_ps": 7.1, "percent_of_heat": 3.4}, {"branch": 3, "at": "q = (0, 1/9, 1/7)", "equivalent_wavevectors": 4, "frequency_cm-1": 56, "speed_km_per_s": 6.0, "lifetime_ps": 6.0, "percent_of_heat": 2.6}, {"branch": 2, "at": "q = (1/5, 0, 0)", "equivalent_wavevectors": 2, "frequency_cm-1": 26, "speed_km_per_s": 3.1, "lifetime_ps": 33, "percent_of_heat": 2.6}, {"branch": 2, "at": "q = (0, 1/9, 0)", "equivalent_wavevectors": 2, "frequency_cm-1": 23, "speed_km_per_s": 3.3, "lifetime_ps": 28, "percent_of_heat": 2.1}, {"branch": 3, "at": "q = (1/5, 1/9, −1/7)", "equivalent_wavevectors": 4, "frequency_cm-1": 67, "speed_km_per_s": 5.5, "lifetime_ps": 4.5, "percent_of_heat": 1.6}, {"branch": 3, "at": "q = (1/5, 1/9, 1/7)", "equivalent_wavevectors": 4, "frequency_cm-1": 61, "speed_km_per_s": 5.2, "lifetime_ps": 4.7, "percent_of_heat": 1.5}, {"branch": 2, "at": "q = (0, 0, 1/7)", "equivalent_wavevectors": 2, "frequency_cm-1": 23, "speed_km_per_s": 3.2, "lifetime_ps": 20, "percent_of_heat": 1.4}], "heat_capacity_weighted_anharmonic_linewidth_percent_of_frequency": 4.0, "cubic_forces_at_classical_thermal_displacements_percent_of_harmonic": 14, "four_phonon_percent_of_heat_carrying_phonons_scattering": 21, "tunnelling_percent_of_conductivity": 15}, "ground_state": {"method": "r²SCAN", "program": "dft", "energy_above_hull_meV_per_atom": 0, "magnetic_order": "none"}, "notes_on_the_results": {"notes": ["The direction of the lowest principal value lies 21° from the normal to a and b.", "The conductivity would be 27% higher without four-phonon scattering, and 1% lower in the relaxation-time approximation.", "Our own correction for the longest sound waves, which phono3py's mesh samples poorly, gives 11% of the conductivity.", "The grains' walls are taken to scatter every phonon. The conductivity in grains includes 0.36 W/(m K) of tunnelling, which was calculated again with the walls' scattering added to the modes' widths. The values by axis within one grain include tunnelling.", "Tunnelling isn't calculated again for the mean values without four-phonon scattering and with one isotope of each element, but is held at 0.36 W/(m K).", "By the fitted force constants, the lowest optical mode at Γ is 113 cm⁻¹, moving the atoms mostly along b, with 57% of its kinetic energy on Na and 40% on O (20% on O3 and 19% on O2); and the lowest mode of the waves that double the cell, at the zone-boundary point q = (1, 0, 0), is 37 cm⁻¹, with 46% of its kinetic energy on O (23% on O2 and 18% on O3), 25% on Ga and 18% on Na. Under 40 cm⁻¹ the fit can be off by tens of cm⁻¹, and can hide a weak instability. A mode can be low because its atoms are heavy, so these shares needn't show which atom is held most loosely.", "At 300 K its phonons are strongly damped. Heat then also shifts their frequencies, which is left out, and can change the value by a third or more.", "A separate calculation of its harmonic spectrum, by frozen waves, found no imaginary mode at its own wavevectors."]}, "run_times": {"this_property": ["Drawing of randomly displaced supercells: 1 s on 4 vCPUs (AMD EPYC).", "r²SCAN single point, 74 runs: from 12 s (36 atoms, 2×2×2 k-mesh) to 34 s (48 atoms, 2×2×2 k-mesh) on 4 vCPUs, summing to 25 min.", "r²SCAN single point, 48 runs (60 atoms): from 8 s (6 k-points) to 16 s (2×2×2 k-mesh) on 16 vCPUs (AMD EPYC), summing to 9.1 min.", "r²SCAN DFPT permittivity and Born charges with their ground state (12 atoms, 96 k-points, further k-points of its own for the field's response): 10 s on 16 vCPUs (AMD EPYC).", "phono3py and FourPhonon, phonon Boltzmann transport with three-phonon scattering and randomly sampled four-phonon processes, after a fit of force constants to given forces (12 atoms, 630 three-phonon q-points): 6.1 min on 16 vCPUs (Intel Xeon).", "Together these used 5.8 vCPU-hours."]}}